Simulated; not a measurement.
{"material": "amorphous Hf₀.₇Si₀.₃O₂ on monolayer MoSe₂", "family": "amorphous insulators on monolayer channels", "design": {"channel": "MoSe2", "host": "Hf", "guest": "Si", "share": 0.3, "nitrogen": 0}, "what": "one periodic stack of amorphous Hf₀.₇Si₀.₃O₂ and monolayer MoSe₂, with two interfaces", "formula": "Hf28Mo12H8O84Se24Si12", "method": "A stack is periodic, with one perfect trigonal prismatic sheet of 12 formula units between the two faces of a film of the insulator. The film was melted and quenched alone by the learned potential PET-MAD, with every mass set to 25 u, and four hydrogens on each face, which extra anions balance (two H₂O in an oxide). Restraints kept it within 21 Å, the anions apart, and each hydrogen on an anion near its face. That potential, with D3's dispersion, laid the sheet on the film and set the stack's height. Then r²SCAN+rVV10 relaxed its atoms for up to about eight steps at Γ, and r²SCAN at one other k-point lined up the sheet and the film's middle by the potentials at their atoms. The insulator's edges are medians over 6 cells of the glass alone, which PET-MAD quenched and r²SCAN relaxed. They are from PBE0 with 1/ε∞ of exact exchange, in one snapshot of PET-MAD's zero-point and 300 K vibrations. The sheet is cut from the 2H crystal, as r²SCAN+rVV10 relaxes that. Its edges are the free sheet's in HSE06, each moved as spin–orbit coupling moves r²SCAN's. The code is our DFT code, but for the crystal, the spin–orbit shifts and the glass's ε∞, which are VASP's.", "check_against_measurements": {"summary": "This method failed its check, against 20 barriers for holes by photoemission on MoS₂ and WS₂ of one or more layers. A change of insulator was 1.31 eV off (root mean square), where 0.5 was allowed and predicting no change gives 1.28. The values were 1.0 eV off, and the worst, one each of TiO₂ and ZnO, 2.5 eV. Three changes of channel on silica were 0.95 eV off, against 0.57. Six conduction edges by internal photoemission were from 0.4 eV too low to 1.4 eV too high. These figures are from before hydrogen was tethered to the anions in the melt. The channel's gap, which the barrier for electrons subtracts, is unchecked, as are the density, the permittivity and the bonds.", "properties": {}}, "caveats": ["The barriers rest on the dipoles of the film's faces, which the potential and the assumed amount of hydrogen set, and the standard errors leave that out. The potential feels no long-range field, and nothing keeps a film unpolarised. So a stack's barriers are for the film's middle, between faces whose own can differ by 2 eV. An insulator that is grown on a sheet may meet it quite differently, and its screening of the sheet's gap isn't included.", "A stack has a gap if r²SCAN gives it over 0.3 eV at its one k-point. The others are averaged in, and the mean is unsound if they are the majority.", "By our own rule, a cell is partly crystallised if its cations' strongest Bragg peak is over half a perfect crystal's. Glassy ones have 0.15 to 0.4 of it, and some lie between.", "The hybrid's gaps of these glasses can miss those of real films by about 2 eV either way. Silica's is 9.9 eV against a measured 8.9 (Afanas'ev and Stesmans, 2000).", "The quick quench leaves defects in some films, such as molecules of water, or silicon with under four anions."], "this_stack": {"electron_barrier_ev": 1.815, "hole_barrier_ev": 3.286, "r2scan_gap_at_one_k_point_ev": 1.994}, "mean_of_all_stacks": {"electron_barrier_ev": 1.999, "hole_barrier_ev": 3.102, "percent_with_a_gap": 100.0}, "partly_crystallised": false, "strongest_bragg_peak_of_the_cations": 0.242, "closest_pair_across_without_hydrogen": {"atoms": "Se–O", "angstrom": 2.91}, "hydrogens_on_no_anion": 0, "oxygens_with_two_or_more_hydrogens": 1, "silicons_with_under_four_anions": 0, "quench_ps": 13.8, "structure_from_learned_potential": {"lattice_angstrom": [[11.46, 0.0, 0.0], [-5.73, 9.924, 0.0], [0.0, 0.0, 23.255]], "sites_fractional": [["Mo", 0.1872, 0.6691, 0.0587], ["Se", 0.8548, 0.3365, 0.9865], ["Se", 0.8538, 0.3364, 0.1289], ["Mo", 0.3556, 0.0022, 0.0595], ["Se", 0.0214, 0.6704, 0.9873], ["Se", 0.0194, 0.6681, 0.1299], ["Mo", 0.1876, 0.1694, 0.0589], ["Se", 0.8544, 0.8359, 0.9875], ["Se", 0.853, 0.8352, 0.1301], ["Mo", 0.3535, 0.5028, 0.0581], ["Se", 0.0196, 0.1669, 0.988], ["Se", 0.0199, 0.1691, 0.1298], ["Mo", 0.5195, 0.8347, 0.0585], ["Se", 0.1868, 0.503, 0.9871], ["Se", 0.187, 0.5018, 0.1297], ["Mo", 0.5207, 0.3382, 0.0572], ["Se", 0.19, 0.002, 0.9897], ["Se", 0.1879, 0.0027, 0.1301], ["Mo", 0.6869, 0.6694, 0.0585], ["Se", 0.3522, 0.3354, 0.9866], ["Se", 0.3542, 0.337, 0.1292], ["Mo", 0.8528, 0.0011, 0.0588], ["Se", 0.5207, 0.6695, 0.9871], ["Se", 0.5199, 0.6685, 0.1295], ["Mo", 0.6883, 0.1699, 0.0576], ["Se", 0.3537, 0.8361, 0.9875], ["Se", 0.354, 0.8347, 0.1303], ["Mo", 0.854, 0.5029, 0.058], ["Se", 0.5199, 0.1686, 0.9869], ["Se", 0.5237, 0.1742, 0.1274], ["Mo", 0.0203, 0.8352, 0.0591], ["Se", 0.6881, 0.5042, 0.9865], ["Se", 0.6868, 0.5025, 0.1291], ["Mo", 0.0204, 0.336, 0.0584], ["Se", 0.6866, 0.0011, 0.9869], ["Se", 0.6858, 0.0022, 0.129], ["O", 0.9597, 0.4311, 0.4091], ["O", 0.1567, 0.6706, 0.6211], ["O", 0.5909, 0.7227, 0.7921], ["O", 0.2169, 0.4098, 0.5325], ["Si", 0.2485, 0.3093, 0.4041], ["Hf", 0.6157, 0.3995, 0.3054], ["O", 0.0008, 0.194, 0.7628], ["O", 0.8722, 0.0373, 0.371], ["Hf", 0.0802, 0.6122, 0.7108], ["O", 0.0397, 0.6664, 0.3666], ["Hf", 0.8604, 0.428, 0.4905], ["O", 0.3236, 0.2104, 0.604], ["Hf", 0.0192, 0.9598, 0.5692], ["Hf", 0.3751, 0.17, 0.7859], ["Si", 0.8223, 0.2842, 0.2813], ["O", 0.6826, 0.8286, 0.2573], ["Si", 0.0857, 0.9397, 0.7285], ["O", 0.3923, 0.5147, 0.7335], ["Hf", 0.3618, 0.7562, 0.628], ["O", 0.9571, 0.4345, 0.2935], ["O", 0.3246, 0.8394, 0.5467], ["O", 0.2448, 0.2366, 0.804], ["Si", 0.2904, 0.1861, 0.2938], ["O", 0.2888, 0.6946, 0.7102], ["O", 0.9514, 0.8299, 0.3998], ["Si", 0.0152, 0.7414, 0.4216], ["O", 0.1921, 0.9541, 0.5618], ["O", 0.4221, 0.9475, 0.6404], ["O", 0.9646, 0.9491, 0.7619], ["O", 0.7859, 0.0257, 0.6879], ["Hf", 0.8476, 0.6887, 0.6557], ["O", 0.4964, 0.4745, 0.5279], ["O", 0.6837, 0.9737, 0.5775], ["Hf", 0.5575, 0.2224, 0.4449], ["O", 0.777, 0.2515, 0.6894], ["O", 0.6583, 0.6906, 0.4697], ["O", 0.2576, 0.2097, 0.4502], ["Hf", 0.8839, 0.1992, 0.4159], ["O", 0.5437, 0.832, 0.6828], ["O", 0.7018, 0.3082, 0.26], ["O", 0.8286, 0.9837, 0.8413], ["Hf", 0.6072, 0.0525, 0.6839], ["O", 0.0955, 0.29, 0.4068], ["O", 0.8857, 0.8944, 0.632], ["Si", 0.2589, 0.205, 0.668], ["O", 0.4818, 0.0731, 0.7395], ["O", 0.1613, 0.151, 0.2524], ["O", 0.6475, 0.0199, 0.7756], ["O", 0.2011, 0.5452, 0.3621], ["O", 0.5428, 0.839, 0.4801], ["O", 0.415, 0.8577, 0.8173], ["O", 0.439, 0.2003, 0.5133], ["O", 0.337, 0.4615, 0.4336], ["O", 0.1608, 0.8098, 0.4571], ["Hf", 0.5736, 0.5528, 0.7445], ["Hf", 0.72, 0.3712, 0.6462], ["Si", 0.9395, 0.5077, 0.351], ["O", 0.1435, 0.0423, 0.672], ["O", 0.6693, 0.7897, 0.3631], ["O", 0.4398, 0.655, 0.3058], ["Si", 0.5087, 0.0147, 0.8011], ["Si", 0.6029, 0.7052, 0.3038], ["Hf", 0.3967, 0.9661, 0.3262], ["O", 0.2783, 0.0477, 0.3182], ["Hf", 0.9487, 0.2354, 0.6877], ["O", 0.529, 0.2876, 0.3724], ["O", 0.6157, 0.5733, 0.2945], ["O", 0.0651, 0.4291, 0.7207], ["Hf", 0.6818, 0.8268, 0.6275], ["Hf", 0.7483, 0.0034, 0.2999], ["O", 0.2869, 0.2904, 0.3405], ["O", 0.0832, 0.2965, 0.8564], ["O", 0.0643, 0.6424, 0.7924], ["O", 0.4541, 0.0623, 0.2426], ["O", 0.9011, 0.8961, 0.5044], ["O", 0.9542, 0.7379, 0.5799], ["O", 0.7849, 0.451, 0.5685], ["O", 0.0628, 0.5515, 0.5096], ["O", 0.0903, 0.9965, 0.8788], ["O", 0.7742, 0.0335, 0.4692], ["O", 0.0914, 0.1628, 0.5501], ["Si", 0.3204, 0.6724, 0.332], ["O", 0.3107, 0.6568, 0.4717], ["Hf", 0.7543, 0.9114, 0.7664], ["O", 0.678, 0.4222, 0.4713], ["O", 0.6982, 0.6659, 0.5947], ["O", 0.027, 0.7876, 0.7033], ["O", 0.832, 0.1663, 0.2458], ["Hf", 0.0256, 0.0965, 0.8335], ["Hf", 0.7161, 0.5855, 0.5191], ["O", 0.7914, 0.4864, 0.3502], ["Hf", 0.1119, 0.7314, 0.5465], ["Hf", 0.1544, 0.4823, 0.4464], ["O", 0.7247, 0.7381, 0.7069], ["O", 0.2622, 0.5436, 0.8184], ["Hf", 0.3996, 0.0572, 0.5755], ["Hf", 0.3743, 0.8605, 0.4601], ["O", 0.9069, 0.6354, 0.4715], ["Si", 0.6446, 0.9832, 0.5118], ["O", 0.4361, 0.0297, 0.4098], ["O", 0.477, 0.6978, 0.5812], ["O", 0.539, 0.0435, 0.5112], ["O", 0.7926, 0.2097, 0.3451], ["Hf", 0.4639, 0.6278, 0.4979], ["Si", 0.0626, 0.2897, 0.5494], ["Hf", 0.3239, 0.2939, 0.5266], ["O", 0.3888, 0.2496, 0.7087], ["O", 0.9843, 0.2898, 0.6055], ["O", 0.5744, 0.9839, 0.3115], ["Hf", 0.3991, 0.6961, 0.778], ["O", 0.8971, 0.5388, 0.6733], ["O", 0.9741, 0.3028, 0.4962], ["O", 0.1798, 0.2859, 0.681], ["O", 0.2137, 0.9902, 0.7707], ["O", 0.2831, 0.7583, 0.2818], ["O", 0.484, 0.1154, 0.8417], ["O", 0.5724, 0.1856, 0.6236], ["O", 0.4354, 0.2693, 0.2607], ["Hf", 0.8115, 0.8719, 0.4261], ["O", 0.6576, 0.4915, 0.6815], ["Hf", 0.1923, 0.3728, 0.7716], ["O", 0.5469, 0.4014, 0.8011], ["O", 0.7415, 0.2411, 0.4563], ["O", 0.3646, 0.7987, 0.3763], ["H", 0.4488, 0.1499, 0.2437], ["H", 0.1295, 0.0707, 0.2297], ["H", 0.2845, 0.7427, 0.241], ["H", 0.5485, 0.0934, 0.2356], ["H", 0.1404, 0.348, 0.8879], ["H", 0.1193, 0.9341, 0.8682], ["H", 0.0935, 0.6048, 0.8223], ["H", 0.5982, 0.4111, 0.8354]]}, "structure_after_r2scan": {"lattice_angstrom": [[11.46, 0.0, 0.0], [-5.73, 9.924, 0.0], [0.0, 0.0, 23.255]], "sites_fractional": [["Mo", 0.229, 0.6586, 0.0508], ["Se", 0.8949, 0.3251, 0.9784], ["Se", 0.8971, 0.3268, 0.1219], ["Mo", 0.3968, 0.9915, 0.0518], ["Se", 0.0629, 0.6591, 0.979], ["Se", 0.0617, 0.658, 0.1221], ["Mo", 0.2291, 0.1575, 0.0497], ["Se", 0.8951, 0.8235, 0.979], ["Se", 0.8954, 0.825, 0.1224], ["Mo", 0.3958, 0.491, 0.0502], ["Se", 0.0602, 0.157, 0.9793], ["Se", 0.0613, 0.158, 0.1208], ["Mo", 0.5617, 0.8241, 0.0514], ["Se", 0.23, 0.4932, 0.9792], ["Se", 0.2289, 0.4909, 0.1219], ["Mo", 0.5623, 0.3251, 0.0503], ["Se", 0.2319, 0.9905, 0.9798], ["Se", 0.2288, 0.9924, 0.1225], ["Mo", 0.7289, 0.6582, 0.0508], ["Se", 0.3957, 0.3244, 0.9782], ["Se", 0.3948, 0.3242, 0.1215], ["Mo", 0.8938, 0.9896, 0.0502], ["Se", 0.5626, 0.6589, 0.9791], ["Se", 0.5617, 0.6567, 0.1225], ["Mo", 0.731, 0.1588, 0.0508], ["Se", 0.3962, 0.8256, 0.9798], ["Se", 0.3952, 0.8239, 0.1233], ["Mo", 0.8956, 0.4917, 0.0502], ["Se", 0.5632, 0.1574, 0.9798], ["Se", 0.5657, 0.1604, 0.1214], ["Mo", 0.0625, 0.8253, 0.0507], ["Se", 0.7285, 0.4918, 0.9789], ["Se", 0.7287, 0.4913, 0.1221], ["Mo", 0.0617, 0.3257, 0.05], ["Se", 0.7266, 0.9901, 0.9793], ["Se", 0.7291, 0.991, 0.1224], ["O", 0.9467, 0.4324, 0.4111], ["O", 0.145, 0.6748, 0.6235], ["O", 0.5842, 0.7307, 0.7955], ["O", 0.2029, 0.4144, 0.5346], ["Si", 0.2286, 0.3024, 0.4064], ["Hf", 0.6012, 0.3993, 0.3071], ["O", 0.9935, 0.1963, 0.7644], ["O", 0.8484, 0.0325, 0.3732], ["Hf", 0.0701, 0.6154, 0.7132], ["O", 0.0257, 0.6675, 0.3696], ["Hf", 0.8472, 0.4302, 0.4927], ["O", 0.312, 0.2157, 0.6055], ["Hf", 0.0099, 0.9648, 0.572], ["Hf", 0.3655, 0.1775, 0.7886], ["Si", 0.8125, 0.2918, 0.2815], ["O", 0.6801, 0.8329, 0.2663], ["Si", 0.0766, 0.9467, 0.7307], ["O", 0.387, 0.522, 0.7354], ["Hf", 0.3502, 0.7606, 0.63], ["O", 0.9456, 0.4418, 0.2951], ["O", 0.3131, 0.8394, 0.5481], ["O", 0.236, 0.2447, 0.8057], ["Si", 0.2761, 0.1812, 0.2961], ["O", 0.2771, 0.697, 0.7116], ["O", 0.9393, 0.8329, 0.4019], ["Si", 0.0015, 0.7435, 0.4242], ["O", 0.182, 0.956, 0.5648], ["O", 0.4106, 0.9516, 0.6424], ["O", 0.9571, 0.9551, 0.7654], ["O", 0.7751, 0.0296, 0.6911], ["Hf", 0.8386, 0.6928, 0.6588], ["O", 0.4825, 0.4764, 0.5301], ["O", 0.6671, 0.9735, 0.5814], ["Hf", 0.5437, 0.224, 0.4464], ["O", 0.766, 0.2553, 0.6924], ["O", 0.6505, 0.7007, 0.4795], ["O", 0.2339, 0.2014, 0.453], ["Hf", 0.8678, 0.1994, 0.4181], ["O", 0.5302, 0.8341, 0.6858], ["O", 0.6891, 0.3119, 0.2613], ["O", 0.8243, 0.9931, 0.8447], ["Hf", 0.5969, 0.0569, 0.6857], ["O", 0.0776, 0.2879, 0.4092], ["O", 0.8727, 0.8984, 0.633], ["Si", 0.2484, 0.2109, 0.6697], ["O", 0.4749, 0.0811, 0.7412], ["O", 0.1467, 0.139, 0.2539], ["O", 0.6377, 0.024, 0.7782], ["O", 0.19, 0.5454, 0.3639], ["O", 0.5284, 0.8422, 0.4831], ["O", 0.4025, 0.8644, 0.8175], ["O", 0.4228, 0.2013, 0.5141], ["O", 0.32, 0.4534, 0.4366], ["O", 0.1485, 0.8122, 0.4592], ["Hf", 0.5668, 0.5611, 0.7494], ["Hf", 0.7094, 0.3755, 0.6503], ["Si", 0.925, 0.5094, 0.3536], ["O", 0.1301, 0.0489, 0.6736], ["O", 0.6492, 0.7633, 0.3728], ["O", 0.4313, 0.6581, 0.3081], ["Si", 0.4999, 0.022, 0.8031], ["Si", 0.5936, 0.7035, 0.3091], ["Hf", 0.3879, 0.9656, 0.326], ["O", 0.2691, 0.0462, 0.3222], ["Hf", 0.9375, 0.2387, 0.6909], ["O", 0.5129, 0.2922, 0.3756], ["O", 0.6025, 0.5714, 0.2934], ["O", 0.053, 0.4325, 0.7236], ["Hf", 0.6692, 0.8266, 0.6311], ["Hf", 0.744, 0.0162, 0.2983], ["O", 0.2638, 0.2815, 0.3425], ["O", 0.0742, 0.3094, 0.8557], ["O", 0.0523, 0.6507, 0.7939], ["O", 0.4352, 0.058, 0.2405], ["O", 0.8985, 0.9066, 0.5057], ["O", 0.9435, 0.7424, 0.5828], ["O", 0.7724, 0.4543, 0.5718], ["O", 0.0511, 0.5551, 0.5111], ["O", 0.0921, 0.0053, 0.878], ["O", 0.7608, 0.0359, 0.4731], ["O", 0.0799, 0.1687, 0.5541], ["Si", 0.3096, 0.6726, 0.3335], ["O", 0.2998, 0.6578, 0.4718], ["Hf", 0.7494, 0.9196, 0.7703], ["O", 0.6642, 0.4221, 0.4749], ["O", 0.6845, 0.6647, 0.5998], ["O", 0.0174, 0.7948, 0.705], ["O", 0.8249, 0.177, 0.2446], ["Hf", 0.0213, 0.108, 0.838], ["Hf", 0.6972, 0.5813, 0.5239], ["O", 0.7755, 0.4844, 0.3539], ["Hf", 0.1002, 0.7347, 0.5492], ["Hf", 0.1413, 0.4835, 0.448], ["O", 0.7169, 0.7449, 0.71], ["O", 0.2556, 0.5545, 0.8186], ["Hf", 0.3901, 0.062, 0.5773], ["Hf", 0.36, 0.8613, 0.4611], ["O", 0.8933, 0.6372, 0.474], ["Si", 0.6308, 0.9853, 0.5153], ["O", 0.4328, 0.0309, 0.4102], ["O", 0.464, 0.699, 0.5838], ["O", 0.5281, 0.0487, 0.5145], ["O", 0.7855, 0.2142, 0.3449], ["Hf", 0.4518, 0.6316, 0.5014], ["Si", 0.0492, 0.2944, 0.5522], ["Hf", 0.3079, 0.2945, 0.5274], ["O", 0.3775, 0.252, 0.7106], ["O", 0.9717, 0.2951, 0.6087], ["O", 0.5671, 0.9893, 0.3106], ["Hf", 0.3939, 0.7063, 0.7786], ["O", 0.8882, 0.5427, 0.6754], ["O", 0.9591, 0.3045, 0.4989], ["O", 0.172, 0.2945, 0.6829], ["O", 0.2073, 0.9976, 0.7711], ["O", 0.2727, 0.7571, 0.2827], ["O", 0.4751, 0.1225, 0.8437], ["O", 0.5631, 0.1902, 0.6253], ["O", 0.4211, 0.2674, 0.2637], ["Hf", 0.7978, 0.8715, 0.4294], ["O", 0.6502, 0.4965, 0.6872], ["Hf", 0.1845, 0.3816, 0.7732], ["O", 0.5358, 0.4077, 0.8052], ["O", 0.7285, 0.2442, 0.4566], ["O", 0.353, 0.7997, 0.3774], ["H", 0.4329, 0.1464, 0.2419], ["H", 0.1252, 0.0657, 0.228], ["H", 0.2722, 0.7391, 0.242], ["H", 0.5263, 0.0855, 0.2285], ["H", 0.1243, 0.3678, 0.8873], ["H", 0.1116, 0.9374, 0.8649], ["H", 0.0877, 0.6249, 0.8259], ["H", 0.5893, 0.4132, 0.8383]]}, "definitions": "The barrier for holes is the channel's valence edge less the insulator's, and that for electrons is the insulator's conduction edge less the channel's. By our own rule, the glass's valence edge passes over one filled level for every 20 anions, which in oxides usually puts it 0.2 to 0.7 eV under the highest, and with nitrogen can put it further. Its conduction edge passes over up to as many empty levels that are spread over fewer than ten atoms.", "run_times": ["r²SCAN and HSE06 on the channel in our DFT code, 2 runs (3 to 12 atoms): 10 to 58 s each on 16 vCPUs (AMD EPYC).", "melt, quench and vibrations of the glass with PET-MAD, 6 runs (102 atoms): 1,969 to 2,621 s each on 4 vCPUs (AMD EPYC).", "r²SCAN relaxation of the glass in our DFT code, 6 runs (102 atoms): 174 to 953 s each on 16 vCPUs (AMD EPYC, Intel Xeon).", "levels of the glass in our DFT code, once with HSE06 and twice with dielectric-dependent PBE0, 6 runs (102 atoms): 341 to 704 s each on 16 vCPUs (AMD EPYC, Intel Xeon).", "melt and quench of the film with PET-MAD, 16 runs (132 atoms): 1,466 to 2,608 s each on 4 vCPUs (AMD EPYC).", "relaxation of the sheet on the film with PET-MAD and D3, 16 runs (168 atoms): 446 to 769 s each on 4 vCPUs (AMD EPYC).", "r²SCAN+rVV10 relaxation of the stack in our DFT code, 16 runs (168 atoms): 84 to 420 s each on 16 vCPUs (AMD EPYC, Intel Xeon)."]}